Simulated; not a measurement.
{"formula": "AgSnF5", "space_group": "C2/c", "property": "effective masses", "method": {"name": "r²SCAN without spin–orbit coupling or phonons, as the bare bands' conductivity masses, averaged over each edge's carriers at 300 K", "program": "The DFT code and BoltzTraP2 26.3.1"}, "notes": ["A carrier's mass is the harmonic mean over directions.", "The distance to the next band is the least at one k-point, among the states within 0.1 eV of the edge.", "Spin–orbit coupling on its heavy atoms can change the masses markedly.", "The remaining notes are on the crystal's structure and ground state.", "r²SCAN puts Cu's and Ag's filled d levels too high, so such a compound's gap is typically 1 to 2 eV too narrow, and can close."], "caution": "Some of these results are doubtful; see the notes after them.", "structure": {"cell": {"a": 9.198, "b": 6.723, "c": 8.168, "beta": 113.83}, "sites": [["Ag", "4e", 0, 0.4852, 0.25], ["Sn", "4a", 0, 0, 0], ["F", "4e", 0, 0.0305, 0.25], ["F", "8f", 0.0453, 0.2842, 1.003], ["F", "8f", 0.2248, 0.0605, 0.6089]], "relaxed_in": "r²SCAN", "starting_structure": "a calculated one from the Alexandria database"}, "values": {"electron_mass_mₑ": 0.53, "electron_masses_by_direction_mₑ": {"at 19° from the normal to the ab plane": 0.52, "at 19° from a": 0.53, "along b": 0.55}, "electron_density_of_states_mass_mₑ": 0.53, "effective_density_of_conduction_states_at_300_K_per_cm3": 9.7e+18, "conduction_bottom_at": "Γ", "distance_to_the_next_conduction_band_eV": 2.71, "hole_mass_mₑ": 14, "hole_masses_by_direction_mₑ": {"at 4° from the normal to the bc plane": 8.4, "along b": 18, "at 4° from c": 26}, "hole_density_of_states_mass_mₑ": 15, "effective_density_of_valence_states_at_300_K_per_cm3": 1.5e+21, "valence_top_at": "Γ", "distance_to_the_next_valence_band_eV": 0.0}, "ground_state": {"method": "r²SCAN", "program": "dft", "energy_above_hull_meV_per_atom": 2, "magnetic_order": "none"}, "notes_on_the_results": {"notes": ["The gap of these bands, 1.84 eV, is well under HSE06's with spin–orbit coupling, 3.19, so their edges may be other states than the real ones, or have other shapes."], "on_the_method": {"known_error": "We have no test on bands as narrow as its holes', whose masses depend strongly on the functional, and whose real carriers often hop as small polarons."}}, "run_times": {"this_property": ["r²SCAN single point with band energies, 5 runs (14 atoms, 48 k-points): from 8 s (bands at 72 k-points) to 19 s (bands at 320 k-points) on 16 vCPUs (AMD EPYC), summing to 59 s.", "BoltzTraP2, band interpolation and Boltzmann transport (14 atoms, 5 bands, 592 irreducible k-points): 13 s on 4 vCPUs (AMD EPYC).", "Together these used 17 vCPU-minutes."]}}